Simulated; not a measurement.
{"formula": "La2MgNi4Ge3", "space_group": "P-4m2", "property": "orbital make-up of the electronic states", "method": {"name": "r²SCAN, with Löwdin's projections of the states", "program": "our DFT code", "known_error": "In our tests on 61 crystals, our DFT code and VASP agreed within 0.05 eV on a centre and 1 point on a share nine times in ten, but another choice of orbitals often changes a share by 10 to 60% of itself, and typically moves a centre by 0.1 eV, or by 0.3 for an early metal's d and 0.7 for a metal's p."}, "notes": ["Our DFT code projects the states on free atoms' orbitals, made orthogonal by Löwdin's method, and our own script averages over energy, so counts and shares are approximate.", "A shell's centre is the mean energy of the middle 80% of its filled states, over all its element's atoms, and its marks are the means around their 10% and 90% points. Its count includes its share of the bonds, so a formally empty shell has one too.", "Energies are from the Fermi level, and states are counted down to −12 eV, or −17 for La 5d, Ge 4s and Ge 4p. A shell may have gaps between its marks, so its centre is a mean and needn't be a level. Weight in a distant band can pull a mark far out, and the centre too.", "Densities of states are of both spins, and are converged to about 5%, except beside narrow peaks and in dips. Those at the Fermi level are averaged over about 0.1 eV, so beside a steep edge they take in its tail.", "The rest of the states lies in shells that aren't named, such as most elements' outer s, or in no orbital, as between the atoms. Most metals' empty p shells aren't projected on, so their neighbours' counts and shares take in part of that weight.", "The d shell of La is wide enough to take in part of the neighbours' states, so its weight in the filled states and at the Fermi level can be too high.", "The f shell of La is empty in the free atom, so its count is mixed in from other states, and its weight in the filled states and at the Fermi level depends much on the projection."], "structure": {"cell": {"a": 4.191, "c": 9.927}, "sites": [["La", "2g", 0, 0.5, 0.2593], ["Mg", "1a", 0, 0, 0], ["Ni", "1c", 0.5, 0.5, 0.5], ["Ni", "1d", 0, 0, 0.5], ["Ni", "2g", 0, 0.5, 0.862], ["Ge", "1b", 0.5, 0.5, 0], ["Ge", "2g", 0, 0.5, 0.621]], "relaxed_in": "r²SCAN", "starting_structure": "a calculated one from the Alexandria database"}, "values": {"filled_shells": {"La 5d": {"electrons_per_atom": 2.3, "centre_eV": -2.57, "lower_mark_eV": -7.5, "upper_mark_eV": -0.3}, "La 4f": {"electrons_per_atom": 0.2, "centre_eV": -1.73, "lower_mark_eV": -4.4, "upper_mark_eV": -0.2}, "Ni 3d": {"electrons_per_atom": 8.9, "centre_eV": -1.84, "lower_mark_eV": -3.1, "upper_mark_eV": -0.8}, "Ge 4s": {"electrons_per_atom": 1.4, "centre_eV": -8.89, "lower_mark_eV": -9.8, "upper_mark_eV": -5.2}, "Ge 4p": {"electrons_per_atom": 3.2, "centre_eV": -3.04, "lower_mark_eV": -5.2, "upper_mark_eV": -0.6}}, "states_at_the_fermi_level_per_eV_per_atom": 0.56, "mean_states_per_eV_per_atom_in_ranges_from_the_fermi_level": {"−1.5 to 0 eV": 0.89, "−0.3 to 0 eV": 0.69, "0 to 0.3 eV": 0.67, "0 to 1.5 eV": 0.46}, "shares_at_the_fermi_level_percent": {"Ni 3d": 42, "Ge 4p": 23, "La 5d": 21, "La 4f": 3, "Ge 4s": 2, "the rest": 9}, "states_at_the_fermi_level_per_eV_per_atom_of_its_element": {"La 5d": 0.59, "La 4f": 0.073, "Ni 3d": 0.59, "Ge 4s": 0.032, "Ge 4p": 0.43}}, "ground_state": {"method": "r²SCAN", "program": "our DFT code", "energy_above_hull_meV_per_atom": 25, "magnetic_order": "none"}, "notes_on_the_results": {"notes": ["Within 1.5 eV of the Fermi level the density of states, per eV and atom and averaged over about 0.1 eV, is highest (2.72) at the lower end of that range. Within 1.5 eV of the Fermi level it is lowest (0.21) at the upper end of that range."]}, "run_times": {"this_property": ["Our DFT code, r²SCAN single point with density of states (10 atoms, 324 k-points, 1,792-point k-mesh for the density of states): 36 s on 16 vCPUs (AMD EPYC)."]}}